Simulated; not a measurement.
{"formula": "Li2AgPuCl8", "space_group": "P-1", "property": "relaxed structure and formation energy", "method": {"name": "r²SCAN+rVV10", "program": "dft", "known_error": "On compounds of Pa to Cm in our tests, with or without rVV10, it missed over 50 measured formation enthalpies by 0.07 to 0.08 eV per atom and 147 volumes by 2.2% on average."}, "notes": ["A learned potential took the relaxation's first steps, and DFT finished it. No distortion of lower symmetry was looked for, except any that an order of spins or orbitals brings, so the crystal may be unstable against one.", "The values with spin–orbit coupling rest on a further run, with no atom moved and the spins started along c. All the others leave it out. With Pa to Cm we haven't tested the coupling's effect on the formation energy against measurement, and it can differ much between functionals and between programs.", "The hull is built from a list of measured and predicted phases of these elements, in the same method. Most of those were relaxed by a learned potential and then loosely by DFT, which in a few left the potential's cell as it was.", "In our tests the cohesive energies of 22 transition metals missed by 0.4 eV per atom on average, and a compound carries its elements' errors in proportion.", "In our tests the cohesive energies of Th to Cm missed by up to 1 eV per atom.", "The density takes Pu's mass number as 244.", "A label such as Cl1 counts that element's sites, in the structure's order.", "The formation energy is relative to bcc Li, fcc Ag, distorted δ-Pu (not its usual form, antiferromagnetic in r²SCAN+rVV10, unlike the real metal) and Cl₂ molecules.", "Our list of phases has no other structure of this formula, so none was compared.", "A partly filled 5f shell has several states in r²SCAN, and a calculation can end in one that is up to 0.1 eV per atom above the lowest, with another gap and another ranking of the magnetic orders.", "The moments on plutonium are the spins alone, without the orbital moment, which opposes the spin and is usually as large or larger. The real moments on plutonium, and their order, may be quite different, or they may vanish.", "Plutonium has no stable isotope, so this crystal is radioactive.", "Its gap is called direct or indirect in the zone of the magnetic cell, which is twice as large as the crystal's primitive cell and folds its bands. r²SCAN puts the filled 5f levels of plutonium too high and the empty ones too low, so the real gap may be much wider than r²SCAN's, as it was by 1.5 to 2 eV in our tests of three dioxides.", "r²SCAN+rVV10 can choose the wrong magnetic order, or give one to a crystal that really has none."], "values": {"formation_energy_eV_per_atom": -1.702, "energy_above_hull_meV_per_atom": 47, "cohesive_energy_eV_per_atom": 3.42, "band_gap_eV": 0.55, "gap_is_direct": false, "least_direct_gap_eV": 0.64, "density_g_per_cm3": 3.81, "volume_Å3_per_atom": 23.6, "magnetic_order": "antiferromagnetic", "kind_of_order_is_decided_in_this_method": true, "net_moment_μB_per_formula_unit": 0.0, "formation_energy_with_spin_orbit_eV_per_atom": -1.711, "band_gap_with_spin_orbit_eV": 0.54, "dimensions_of_bonding": 3, "is_polar": false, "nearest_neighbours_Å": {"Li–Cl": 2.45, "Ag–Cl": 2.47, "Pu–Cl": 2.57}, "neighbours": {"Li": "6 Cl (5 at 2.45 to 2.57 and 1 at 2.97 Å) [LiCl₆ octahedron, uneven bonds, angles 77 to 98°]", "Ag": "6 Cl (2 at 2.47, 2 at 2.51 and 2 at 2.93 Å) [AgCl₆ octahedron, uneven bonds]", "Pu": "6 Cl (2 at 2.57, 2 at 2.58 and 2 at 2.65 Å) [PuCl₆ octahedron, angles 87 to 93°]", "Cl1": "1 Ag at 2.51 Å, 1 Pu at 2.65 Å and 1 Li at 2.97 Å", "Cl2": "1 Li at 2.52 Å, 1 Pu at 2.57 Å and 1 Ag at 2.93 Å", "Cl3": "2 Li at 2.57 Å and 1 Pu at 2.58 Å", "Cl4": "2 Li at 2.45 and 2.46 Å and 1 Ag at 2.47 Å"}, "shortest_distances_of_other_pairs_Å": {"Li–Li": 3.57, "Ag–Pu": 3.78}, "lowest_mixture_of_other_formulas": [{"formula": "PuCl4", "space_group": "C2/c", "share_of_atoms": 0.417, "formation_energy_eV_per_atom": -2.151, "structure_is_by_analogy": true}, {"formula": "LiCl", "space_group": "Fm-3m", "share_of_atoms": 0.333, "formation_energy_eV_per_atom": -2.126, "structure_is_from": "the Materials Project"}, {"formula": "Ag3Cl5", "space_group": "C2/m", "share_of_atoms": 0.222, "formation_energy_eV_per_atom": -0.621, "structure_is_by_analogy": true}, {"formula": "Cl2", "space_group": "Cmce", "share_of_atoms": 0.028, "formation_energy_eV_per_atom": -0.207, "structure_is_from": "the Materials Project"}], "energy_above_that_mixture_meV_per_atom": 47}, "structure": {"cell": {"a": 5.964, "b": 6.322, "c": 7.566, "alpha": 87.4, "beta": 88.05, "gamma": 83.87}, "sites": [["Li", "2i", 0.4889, 0.4857, 0.2361], ["Ag", "1a", 0, 0, 0], ["Pu", "1b", 0, 0, 0.5], ["Cl", "2i", 0.222, 0.162, 0.7502], ["Cl", "2i", 0.2589, 0.1743, 0.2707], ["Cl", "2i", 0.2652, 0.6496, 0.5019], ["Cl", "2i", 0.2649, 0.6728, 0.0005]], "relaxed_in": "r²SCAN+rVV10", "before_relaxation": {"source": "a calculated one from the Alexandria database", "space_group": "P-1", "cell": {"a": 6.468, "b": 6.566, "c": 7.8, "alpha": 86.44, "beta": 86.37, "gamma": 78.57}, "sites": [["Li", "2i", 0.4533, 0.4487, 0.2341], ["Ag", "1a", 0, 0, 0], ["Pu", "1b", 0, 0, 0.5], ["Cl", "2i", 0.1795, 0.1542, 0.7371], ["Cl", "2i", 0.2259, 0.177, 0.275], ["Cl", "2i", 0.2897, 0.6684, 0.5073], ["Cl", "2i", 0.2991, 0.6862, 0.0018]]}}, "notes_on_the_results": {"notes": ["Through its 6 Cl, Li shares edges with 2 Li, and corners with 4 Ag and 4 Pu. Through its 6 Cl, Ag shares edges with 2 Pu, and corners with 8 Li. Through its 6 Cl, Pu shares edges with 2 Ag, and corners with 8 Li.", "Spin–orbit coupling changes the gap by at most a third, and on average narrows the direct gaps by under a third of the least one, so the bands are taken not to be inverted by it."]}, "run_times": {"relaxation_and_ground_state": ["The learned potential PET-OMat, first guess at the structure, which DFT may not use (12 atoms): 7 s on 4 vCPUs (Intel Xeon).", "r²SCAN+rVV10 single point, 27 runs (spin-polarised): from 25 s (12 atoms, 60 k-points, light settings) to 5.3 min (12 atoms, 144 k-points) on 16 vCPUs, summing to 43 min.", "r²SCAN+rVV10 relaxation, 2 runs (12 atoms, spin-polarised): 2.1 min (72 k-points, 2 steps) and 17 min (140 k-points, 15 steps) on 16 vCPUs (Intel Xeon).", "r²SCAN+rVV10 single point with band energies, 4 runs (24 atoms, spin-polarised): from 2.9 min (24 k-points, bands at 13 k-points) to 7.0 min (80 k-points, bands at 114 k-points) on 16 vCPUs (Intel Xeon), summing to 20 min.", "r²SCAN+rVV10+SOC single point with band energies, 2 runs (24 atoms, 24 k-points): 39 min (bands at 13 k-points) and 1.8 h (with a search for the band edges over many further k-points) on 16 vCPUs (Intel Xeon).", "Together these used 61 vCPU-hours."]}}